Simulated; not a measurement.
{"material": "amorphous SiO₂/largely crystalline HfO₂ with an oxide layer of 75% Sr and 25% Ba", "family": "dipole layers between amorphous silica and largely crystalline hafnia", "design": {"dopant": "Ba", "codopant": "Sr", "share": 75}, "added_cations_1e14_per_cm2": {"Ba": 1.81, "Sr": 5.44}, "method": "Learned potentials made this structure. NEP89 quenched the two films, and PET-MAD relaxed them, and then, with every mass set to 25 u, melted the middle of the stack at 5000 K, held it at 3200 K for 4.5 ps, cooled it to 1400 K in 9 ps and then to 100 K, and relaxed it. r²SCAN at 500 eV (PAW, Γ point, dipole correction) then relaxed it for up to 12 steps, towards 0.12 eV/Å. Atoms tagged 0 stayed where the potentials put them, and those tagged 2 moved as one body. The undoped stacks' and crystalline oxides' values were calculated beforehand in the DFT code, with the same PAW files. A threshold shift is the vacuum step of a blank, which is the same stack with a layer of HfO₂, less this stack's.", "check_against_measurements": "This method missed its check: for six elements, differences between mean shifts were 0.32 V off, where 0.25 was allowed and predicting no change gives 0.44. That supports a large change's direction, and not its size. The other quantities are unchecked. No measured shift was compared for Ba. Measured with Sr alone, in other stacks: the most negative of five caps of unknown dose (Kirsch et al., Applied Physics Letters, 2008), whose shifts were 0.25 to 0.6 V in size (Sivasubramani et al., VLSI Symposium 2007).", "limits": "There is no silicon channel, gate metal or fixed charge, and the layer was put at the interface by hand. The potentials have no explicit long-range electrostatics. PET-MAD's energies favour large dipoles more than r²SCAN's do, so it probably exaggerates differences between layers. The slab's free faces can set its gap. The melt's height is fixed by an assumed volume for each oxide, which the added thickness mostly repeats.", "note": "This is one small glass. Its step scatters from glass to glass by 0.6 to 1.2 V, depending on the layer, so only the mean of many is a prediction. A state's shares are as the DFT code divides it among the atoms, and another division would give other shares.", "zero_of_the_shifts": "The blank only adds HfO₂ to HfO₂, which should shift nothing, yet its vacuum step lies 0.26 ± 0.05 V from that of the stack with no layer, for an unknown cause. So the zero of these shifts is unsure by about that much, and those from the blank were mostly more negative than the measured ones.", "threshold_shift_of_all_cells_V": {"mean": -1.08, "standard_error": 0.088, "cells": 127, "mean_from_the_stack_with_no_layer": -0.823}, "r2SCAN": {"vacuum_step_hafnia_less_silica_eV": -0.524, "slab_gap_eV": 4.39, "highest_filled_state_shares": {"O": 0.95, "Si": 0.0, "Hf": 0.04, "Sr": 0.0, "Ba": 0.0}, "lowest_empty_state_shares": {"O": 0.41, "Si": 0.01, "Hf": 0.57, "Sr": 0.01, "Ba": 0.0}, "threshold_shift_V": -0.53, "largest_force_left_eV_per_angstrom": 0.025, "dopants": {"Ba": {"effective_coordination_number": 4.93, "oxygen_bond_angstrom": 2.658, "share_of_its_oxygens_on_Si": 0.55, "share_of_its_oxygens_on_Hf": 0.45}, "Sr": {"effective_coordination_number": 5.45, "oxygen_bond_angstrom": 2.508, "share_of_its_oxygens_on_Si": 0.5, "share_of_its_oxygens_on_Hf": 0.64}}, "Si_O_Si_bridges": 41, "oxygens_on_one_Si": 14, "O_O_bonds": 0}, "structure_from_the_learned_potentials": {"cell_angstrom": [10.5, 10.5, 29.0], "elements": "O Si O O O Si Si Si Si O O Si O O Si O O Si O O O Si O O O O O Si Si Si O O O O O Si O Si O Si O O O Si Si O O O Si Si O O Si O Si O O O O O O Si O O Si O O O O O O Si Hf O O Hf O Hf O Hf O O Hf O Hf O O O O O Hf Hf Hf O O Hf O O O Hf O Hf O Hf O O O O Hf Hf Hf Hf O Hf O O O Hf O O O O O Hf O Hf O O O O Hf O O O O Hf O O O O O Hf O O O O O Sr O O O Sr Ba Sr O Ba Sr Sr O Sr", "tags": "0001011010000111101011011110001101000101110000011001111010000110010101112222112111222211111122212211222211112211122221122121221111122111212222111111111111111111", "positions_angstrom": [[9.705, 2.914, 5.276], [5.353, 4.503, 6.687], [2.316, 9.972, 5.801], [5.894, 3.657, 10.641], [0.91, 6.389, 7.617], [9.616, 4.527, 10.871], [4.6, 2.668, 10.978], [0.956, 6.766, 6.018], [1.589, 6.328, 16.013], [6.154, 0.969, 7.883], [7.594, 1.298, 5.715], [10.492, 2.656, 8.427], [0.578, 3.699, 7.331], [7.878, 8.221, 10.598], [6.309, 0.424, 11.485], [0.211, 5.966, 15.24], [2.468, 10.18, 10.099], [9.18, 1.547, 6.053], [5.686, 10.274, 10.088], [6.654, 5.392, 6.308], [9.993, 3.476, 9.718], [0.256, 9.802, 16.654], [1.204, 1.643, 8.805], [1.141, 9.854, 12.626], [8.063, 7.564, 13.358], [5.118, 1.418, 11.994], [8.695, 3.744, 11.944], [7.882, 5.614, 7.313], [3.874, 9.891, 6.338], [2.011, 6.292, 8.803], [0.449, 5.045, 11.677], [6.398, 6.18, 9.995], [5.508, 2.968, 6.17], [2.541, 5.049, 16.178], [10.183, 0.298, 5.704], [0.75, 9.684, 6.267], [4.953, 0.424, 5.635], [7.843, 6.904, 9.672], [9.308, 1.839, 7.652], [1.837, 5.694, 11.12], [10.372, 10.442, 10.272], [2.286, 4.929, 9.703], [0.666, 5.363, 5.195], [6.073, 1.426, 6.317], [3.725, 6.947, 6.5], [9.153, 5.271, 6.469], [5.13, 4.514, 8.308], [1.573, 7.103, 10.186], [8.586, 2.227, 12.584], [10.303, 4.247, 6.01], [4.221, 5.457, 6.043], [10.107, 1.536, 12.444], [1.18, 0.062, 9.259], [9.122, 9.615, 12.442], [6.267, 4.652, 9.429], [3.804, 10.355, 7.902], [9.651, 0.445, 16.492], [2.442, 7.147, 5.564], [4.506, 8.368, 6.263], [0.769, 9.697, 7.9], [0.193, 8.203, 5.801], [7.858, 8.611, 12.201], [6.517, 9.58, 12.394], [7.91, 7.113, 7.964], [4.909, 0.551, 8.852], [2.365, 7.59, 15.385], [7.689, 4.542, 8.535], [4.292, 1.896, 9.571], [3.37, 6.848, 8.097], [3.492, 3.336, 11.899], [9.012, 5.928, 10.285], [10.374, 10.492, 11.883], [0.81, 6.465, 23.367], [0.801, 2.463, 21.799], [0.81, 4.988, 21.983], [4.308, 1.211, 23.379], [5.588, 1.049, 19.563], [2.737, 1.733, 16.924], [2.559, 5.315, 23.799], [4.271, 7.178, 19.744], [4.272, 5.72, 18.25], [6.332, 6.683, 19.14], [6.057, 3.875, 22.273], [6.06, 0.063, 23.805], [0.806, 1.208, 23.379], [7.806, 10.242, 21.985], [5.764, 8.933, 20.154], [1.198, 2.949, 17.758], [3.744, 9.879, 13.959], [9.89, 3.789, 20.131], [4.211, 10.103, 19.083], [0.667, 2.373, 19.718], [7.808, 6.464, 23.369], [4.304, 7.712, 21.791], [0.808, 10.243, 21.977], [7.784, 1.129, 19.394], [2.556, 2.505, 23.753], [7.803, 2.465, 21.793], [2.328, 6.379, 19.738], [3.618, 9.212, 15.705], [6.06, 7.754, 23.747], [7.807, 1.213, 23.377], [4.309, 10.24, 21.99], [2.558, 3.873, 22.277], [1.034, 6.449, 17.587], [4.205, 0.258, 17.068], [2.776, 8.91, 20.108], [7.699, 2.413, 17.987], [6.057, 9.126, 22.275], [9.557, 9.129, 22.263], [5.674, 6.827, 16.983], [9.408, 6.584, 16.866], [5.41, 8.335, 15.687], [4.308, 6.459, 23.374], [2.551, 7.757, 23.744], [9.55, 2.509, 23.755], [7.803, 7.714, 21.784], [2.512, 4.864, 18.299], [5.542, 5.385, 15.697], [9.559, 5.32, 23.797], [4.307, 4.988, 21.984], [9.752, 1.078, 19.628], [9.558, 7.76, 23.734], [4.4, 2.668, 19.711], [4.304, 2.461, 21.794], [2.556, 9.126, 22.269], [3.229, 2.438, 15.183], [4.249, 8.281, 18.027], [9.554, 8.848, 20.243], [9.402, 6.805, 18.911], [0.733, 7.825, 19.525], [9.559, 0.065, 23.795], [6.058, 5.313, 23.797], [7.632, 7.563, 17.111], [7.616, 9.92, 18.445], [7.752, 8.184, 19.392], [2.553, 0.063, 23.798], [5.916, 3.798, 20.195], [7.807, 4.992, 21.982], [0.81, 7.714, 21.78], [6.055, 2.506, 23.748], [9.556, 3.877, 22.278], [2.832, 1.131, 19.203], [0.7, 9.17, 18.095], [1.714, 10.461, 16.122], [2.554, 3.687, 20.083], [2.678, 6.185, 12.374], [9.617, 2.801, 16.164], [10.073, 8.503, 15.848], [8.566, 4.874, 16.833], [8.096, 2.267, 14.108], [7.892, 4.684, 19.22], [6.104, 3.027, 16.05], [2.582, 1.288, 13.149], [7.653, 1.322, 11.536], [3.588, 8.65, 11.594], [7.715, 9.468, 15.591], [0.124, 7.7, 13.509], [3.955, 3.178, 17.8], [3.736, 4.76, 14.051]]}, "structure_after_r2SCAN": {"cell_angstrom": [10.5, 10.5, 29.0], "elements": "O Si O O O Si Si Si Si O O Si O O Si O O Si O O O Si O O O O O Si Si Si O O O O O Si O Si O Si O O O Si Si O O O Si Si O O Si O Si O O O O O O Si O O Si O O O O O O Si Hf O O Hf O Hf O Hf O O Hf O Hf O O O O O Hf Hf Hf O O Hf O O O Hf O Hf O Hf O O O O Hf Hf Hf Hf O Hf O O O Hf O O O O O Hf O Hf O O O O Hf O O O O Hf O O O O O Hf O O O O O Sr O O O Sr Ba Sr O Ba Sr Sr O Sr", "tags": "0001011010000111101011011110001101000101110000011001111010000110010101112222112111222211111122212211222211112211122221122121221111122111212222111111111111111111", "positions_angstrom": [[9.705, 2.914, 5.276], [5.353, 4.503, 6.687], [2.316, 9.972, 5.801], [5.884, 3.679, 10.634], [0.91, 6.389, 7.617], [9.597, 4.525, 10.849], [4.598, 2.673, 10.898], [0.956, 6.766, 6.018], [1.508, 6.009, 15.584], [6.154, 0.969, 7.883], [7.594, 1.298, 5.715], [10.492, 2.656, 8.427], [0.578, 3.699, 7.331], [7.824, 8.283, 10.488], [6.29, 0.415, 11.422], [0.133, 5.696, 14.789], [2.455, 10.209, 10.128], [9.18, 1.547, 6.053], [5.631, 10.231, 10.065], [6.654, 5.392, 6.308], [9.973, 3.487, 9.69], [0.239, 9.49, 16.257], [1.204, 1.643, 8.805], [1.032, 9.724, 12.524], [7.978, 7.445, 13.151], [5.15, 1.461, 11.935], [8.655, 3.716, 11.88], [7.882, 5.614, 7.313], [3.874, 9.891, 6.338], [2.011, 6.292, 8.803], [0.46, 4.994, 11.633], [6.39, 6.19, 9.981], [5.508, 2.968, 6.17], [2.419, 4.7, 15.739], [10.183, 0.298, 5.704], [0.75, 9.684, 6.267], [4.953, 0.424, 5.635], [7.836, 6.918, 9.652], [9.308, 1.839, 7.652], [1.874, 5.562, 11.058], [10.324, 10.389, 10.201], [2.278, 4.876, 9.6], [0.666, 5.363, 5.195], [6.073, 1.426, 6.317], [3.725, 6.947, 6.5], [9.153, 5.271, 6.469], [5.13, 4.514, 8.308], [1.561, 7.037, 10.196], [8.54, 2.151, 12.398], [10.303, 4.247, 6.01], [4.221, 5.457, 6.043], [10.068, 1.494, 12.305], [1.17, 0.058, 9.26], [9.022, 9.603, 12.389], [6.27, 4.66, 9.422], [3.804, 10.355, 7.902], [9.668, 0.17, 16.129], [2.442, 7.147, 5.564], [4.506, 8.368, 6.263], [0.769, 9.697, 7.9], [0.193, 8.203, 5.801], [7.787, 8.591, 12.106], [6.478, 9.59, 12.351], [7.91, 7.113, 7.964], [4.909, 0.551, 8.852], [2.315, 7.272, 14.999], [7.689, 4.542, 8.535], [4.309, 1.909, 9.5], [3.37, 6.848, 8.097], [3.38, 3.272, 11.693], [9.002, 5.952, 10.304], [10.297, 10.421, 11.814], [0.753, 6.049, 22.881], [0.744, 2.047, 21.312], [0.752, 4.572, 21.497], [4.251, 0.795, 22.893], [5.54, 0.678, 19.106], [2.692, 1.369, 16.494], [2.502, 4.898, 23.313], [4.196, 6.802, 19.262], [4.198, 5.369, 17.763], [6.267, 6.315, 18.678], [6.0, 3.458, 21.787], [6.002, -0.354, 23.319], [0.749, 0.792, 22.892], [7.748, 9.825, 21.498], [5.71, 8.556, 19.671], [1.153, 2.587, 17.305], [3.749, 9.613, 13.571], [9.831, 3.377, 19.641], [4.173, 9.728, 18.629], [0.611, 1.956, 19.251], [7.751, 6.048, 22.883], [4.247, 7.296, 21.305], [0.751, 9.827, 21.491], [7.733, 0.807, 18.997], [2.499, 2.088, 23.267], [7.746, 2.048, 21.307], [2.265, 5.99, 19.277], [3.603, 8.875, 15.301], [6.003, 7.338, 23.26], [7.75, 0.796, 22.891], [4.252, 9.823, 21.504], [2.501, 3.456, 21.791], [0.945, 6.108, 17.149], [4.213, -0.078, 16.617], [2.743, 8.516, 19.632], [7.689, 2.061, 17.564], [6.0, 8.71, 21.788], [9.5, 8.712, 21.777], [5.647, 6.48, 16.548], [9.327, 6.273, 16.41], [5.357, 7.952, 15.217], [4.251, 6.043, 22.888], [2.494, 7.341, 23.258], [9.493, 2.092, 23.269], [7.746, 7.298, 21.298], [2.449, 4.49, 17.847], [5.577, 5.004, 15.322], [9.502, 4.903, 23.311], [4.25, 4.572, 21.498], [9.691, 0.669, 19.231], [9.501, 7.343, 23.248], [4.346, 2.29, 19.249], [4.247, 2.044, 21.308], [2.499, 8.709, 21.783], [3.233, 2.111, 14.794], [4.195, 7.931, 17.544], [9.491, 8.463, 19.759], [9.329, 6.436, 18.448], [0.666, 7.434, 19.055], [9.502, -0.352, 23.309], [6.001, 4.896, 23.311], [7.574, 7.28, 16.697], [7.563, 9.605, 18.01], [7.689, 7.839, 18.921], [2.496, -0.354, 23.312], [5.876, 3.4, 19.709], [7.75, 4.575, 21.496], [0.753, 7.297, 21.294], [5.998, 2.089, 23.262], [9.499, 3.46, 21.792], [2.782, 0.75, 18.727], [0.681, 8.83, 17.679], [1.701, 10.11, 15.716], [2.492, 3.292, 19.623], [2.806, 6.049, 12.228], [9.577, 2.517, 15.812], [10.006, 8.229, 15.458], [8.482, 4.573, 16.393], [7.967, 2.051, 13.877], [7.841, 4.344, 18.77], [6.029, 2.602, 15.664], [2.591, 1.046, 12.766], [7.642, 1.286, 11.292], [3.733, 8.417, 11.351], [7.668, 9.295, 15.362], [0.088, 7.524, 13.173], [3.89, 2.833, 17.36], [3.788, 4.505, 13.8]]}, "run_times": ["melt and quench of 2 cells with the learned potential PET-MAD, 64 runs (160 atoms): 2,636 to 7,212 s each on 4 vCPUs (AMD EPYC, Intel Xeon).", "r²SCAN relaxation, 127 runs (160 atoms): 93 to 1,221 s each on 16 vCPUs (AMD EPYC, Intel Xeon).", "HSE06 single point, 4 runs (160 atoms): 686 to 1,504 s each on 16 vCPUs (AMD EPYC, Intel Xeon)."]}